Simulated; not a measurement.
{"formula": "Ca2PdIn", "space_group": "R3m", "property": "electric field gradients and quadrupole couplings", "method": {"name": "r²SCAN+rVV10", "program": "our DFT code", "known_error": "In our tests on 74 crystals, 83 quadrupole couplings of various elements lay typically 10% from the measured ones, and within 25% four times in five, though small ones can be far off."}, "notes": ["The gradients are for atoms at rest. Vzz is the tensor's principal value of largest size. A coupling is the size of eQVzz/h, for the isotope's tabulated quadrupole moment Q (Stone, IAEA, INDC(NDS)-0833, 2021). A site's number counts its element's sites in the structure's order.", "Spin–orbit coupling is left out, which can move the gradients at and beside In. In our tests it moved some heavy elements' by next to nothing, and Bi's in Bi₂Se₃ by over half.", "The gradient at Pd is what is left of large parts that cancel. In our repeats of gradients over 0.3 × 10²¹ V/m² that passed our other checks, our DFT code's and VASP's sizes differed by over a quarter at 3 of 36 sites of Pd and 12 of 55 of Pt."], "caution": "Some of these results are doubtful; see the notes after them.", "structure": {"cell": {"a": 4.814, "c": 15.476}, "sites": [["Ca", "3a", 0, 0, 0], ["Ca", "3a", 0, 0, 0.2086], ["Pd", "3a", 0, 0, 0.4257], ["In", "3a", 0, 0, 0.7665]], "relaxed_in": "r²SCAN+rVV10", "starting_structure": "a guess, made by putting other elements into a known structure and scaling its cell"}, "values": {"sites": {"Ca1": {"Vzz_1e21_V_per_m2": 2.05, "asymmetry": 0.0, "isotope": "43Ca", "quadrupole_coupling_size_MHz": 2.02, "highest_NQR_line_MHz": 0.433}, "Ca2": {"Vzz_1e21_V_per_m2": 0.22, "asymmetry": 0.0, "isotope": "43Ca", "quadrupole_coupling_size_MHz": 0.218, "highest_NQR_line_MHz": 0.047}, "Pd": {"Vzz_1e21_V_per_m2": 7.1, "asymmetry": 0.0, "isotope": "105Pd", "quadrupole_coupling_size_MHz": 113, "highest_NQR_line_MHz": 34.0}, "In": {"Vzz_1e21_V_per_m2": 9.56, "asymmetry": 0.0, "Vzz_axis": "along c", "isotope": "115In", "quadrupole_coupling_size_MHz": 178, "highest_NQR_line_MHz": 29.7}}}, "ground_state": {"method": "r²SCAN+rVV10", "program": "our DFT code", "energy_above_hull_meV_per_atom": 166, "magnetic_order": "none"}, "notes_on_the_results": {"notes": ["By Löwdin's projections, In's p orbital along the axis of Vzz holds 0.99 electrons, and the two across it 0.91 each on average. These counts move charge from anions to cations, so they compare only between sites with like neighbours, and to about 0.03 electron. In our tests an imbalance of under 0.2 electron followed the gradient poorly.", "At Ca1, Ca2 and Pd, a coarser mesh of k-points may change the gradient by up to a quarter, or by 0.04 × 10²¹ V/m² where it is small.", "The remaining notes are on the crystal's structure and ground state.", "The crystal's relaxation moved far from the starting structure.", "The crystal's strongest bonds, judged by their lengths, formed layers before its relaxation, and now form a three-dimensional network."]}, "run_times": {"this_property": ["Our DFT code, r²SCAN+rVV10 single point with electric field gradients, 2 runs (4 atoms): 16 s (17×17×17 k-mesh) and 32 s (11,664 k-points) on 16 vCPUs (AMD EPYC).", "Our DFT code, r²SCAN+rVV10 single point (4 atoms, 2,646 k-points): 37 s on 4 vCPUs (AMD EPYC).", "Together these used 15 vCPU-minutes."]}}